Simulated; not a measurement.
{"formula": "KNaS", "space_group": "Pnma", "property": "point defect", "of": {"defect": "S vacancy"}, "method": {"name": "DD-RSH-CAM supercell at one k-point, with the atoms held where r²SCAN left them after a search in PBEsol, and corrected for its size", "program": "VASP 6.6.1, with our DFT code for the band gap and the permittivities, and pydefect 0.10.1 for the correction", "known_error": "Seven anion vacancies' levels were 0.2 eV from measured ones on average."}, "notes": ["Charges from +2 to 0 were calculated, in a supercell of 48 atoms whose images lie 11.4 Å apart. There, at one mean-value k-point, away from Γ, VASP relaxed six defect structures with PBEsol, and then, with r²SCAN, the best at each charge that the defect held. A relaxation stops, often at its first step in the second functional, once it is predicted to gain under 4 meV more in the first or 8 meV in the second, and that gain is counted. One that runs out of steps may have up to 50 meV left. The size correction (after Kumagai and Oba) uses a static permittivity of 7.4 to 8.1 by axis.", "The remaining notes are on the crystal's structure and ground state.", "The gap in r²SCAN is typically 20 to 30% too narrow, by our tests."], "caution": "Some of these results are doubtful; see the notes after them.", "structure": {"cell": {"a": 7.783, "b": 4.632, "c": 8.297}, "sites": [["K", "4c", 0.0121, 0.25, 0.1845], ["Na", "4c", 0.146, 0.25, 0.5757], ["S", "4c", 0.282, 0.25, 0.8953]], "relaxed_in": "r²SCAN", "starting_structure": "a calculated one from the Materials Project"}, "values": {"host_band_gap_eV": 4.89, "stable_charges": [2, 1, 0], "further_charges_may_be_stable": true, "transition_levels": [{"charges": "+2/+1", "above_valence_band_eV": 2.2, "below_conduction_band_eV": 2.68}, {"charges": "+1/0", "above_valence_band_eV": 3.42, "below_conduction_band_eV": 1.46}]}, "ground_state": {"method": "r²SCAN", "program": "our DFT code", "energy_above_hull_meV_per_atom": 0, "magnetic_order": "none"}, "notes_on_the_results": {"notes": ["VASP then ran DD-RSH-CAM on three of the defect's structures and on the perfect cell, with the atoms held. Those are the states that were stable in r²SCAN or might become so, and the hybrid hasn't tested any other charge. The valence-band top is the perfect cell's highest level, moved by r²SCAN's step from its k-point to the true top, and the gap of 4.9 eV is DD-RSH-CAM's by our DFT code. DD-RSH-CAM's share of exact exchange falls from 100% at short range to 30% at long range, which is the inverse of the crystal's electronic permittivity, and is half way between at 0.4 Å.", "As the Fermi level rises through the gap, the defect's charge goes from +2 to +1, then 0. (+2/+1) lies 2.20 eV above the valence-band top and 2.68 eV below the conduction-band bottom. (+1/0) lies 3.42 eV above the valence-band top and 1.46 eV below the conduction-band bottom. No negative state was found to be stable in the gap.", "Counting from the valence-band top, the study from r²SCAN's energies, in HSE06's gap of 3.6 eV, has (+2/+1) at 1.37 eV; (+1/0) at 2.68 eV. That puts (+2/+1) 2.24 eV and (+1/0) 0.94 eV below HSE06's conduction-band bottom.", "At a charge of +2, its 4 nearest Na (at first 2.81 to 2.86 Å away) move about 0.4 Å outwards, and its 5 nearest K (at first 3.19 to 3.32 Å away) move about 0.2 Å outwards. At a charge of +1, with one unpaired electron and 47% of the atoms' spin on five K, its 4 nearest Na (at first 2.81 to 2.86 Å away) move about 0.2 Å outwards, and its 5 nearest K (at first 3.19 to 3.32 Å away) move about 0.15 Å outwards. At a charge of 0, its 4 nearest Na (at first 2.81 to 2.86 Å away) move by under 0.05 Å on average, and its 5 nearest K (at first 3.19 to 3.32 Å away) move about 0.1 Å outwards.", "No run was made at a negative charge, since the search stops where PBEsol shows no level of the defect's own for more electrons, so such a state isn't ruled out."]}, "run_times": {"this_property": ["Our DFT code, r²SCAN DFPT permittivity and Born charges with their ground state (12 atoms, 45 k-points, further k-points of its own for the field's response): 12 s on 16 vCPUs (AMD EPYC).", "Our DFT code, RPA@r²SCAN dielectric matrix at one q-point with its ground state (12 atoms, 2 k-points, 1,248 empty bands, 150 eV screening cutoff): 36 s on 16 vCPUs (Intel Xeon).", "Our DFT code, DD-RSH-CAM single point (12 atoms, 16 k-points): 50 s on 16 vCPUs (Intel Xeon).", "Our DFT code, r²SCAN single point (12 atoms, 45 k-points): 6 s on 4 vCPUs (Intel Xeon Platinum 8488C).", "Our DFT code, HSE06 single point (12 atoms, 16 k-points): 25 s on 16 vCPUs (Intel Xeon).", "Our DFT code, r²SCAN single point with band energies (12 atoms, 72 k-points, bands at 4 k-points): 12 s on 4 vCPUs (Intel Xeon).", "Our DFT code, r²SCAN DFPT Γ-point phonons, permittivity and Born charges with their ground state (12 atoms, 45 k-points, further k-points of its own for the field's response): 42 s on 4 vCPUs (AMD EPYC 9R45).", "pydefect, finite-size charge corrections, 8 runs: 1 to 2 s each on 4 vCPUs, summing to 15 s.", "Its runs, timed or not, include those on the perfect crystal, and the semilocal search for the defect's structures."]}}